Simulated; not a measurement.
{"formula": "AmZr7O16", "space_group": "P1", "property": "orbital make-up of the electronic states", "method": {"name": "r²SCAN, with Löwdin's projections of the states", "program": "our DFT code", "known_error": "In our tests on 61 crystals, our DFT code and VASP agreed within 0.05 eV on a centre and 1 point on a share nine times in ten, but another choice of orbitals often changes a share by 10 to 60% of itself, and typically moves a centre by 0.1 eV, or by 0.3 for an early metal's d and 0.7 for a metal's p."}, "notes": ["Our DFT code projects the states on free atoms' orbitals, made orthogonal by Löwdin's method, and our own script averages over energy, so counts and shares are approximate.", "A shell's centre is the mean energy of the middle 80% of its filled states, over all its element's atoms, and its marks are the means around their 10% and 90% points. Its count includes its share of the bonds, so a formally empty shell has one too.", "What a shell has below the lowest energy that is counted, as in the 2s bands of N, O and F, is left out, so its count can be short.", "Energies are from the valence-band top, and states are counted down to −12 eV. A shell may have gaps between its marks, so its centre is a mean and needn't be a level. Weight in a distant band can pull a mark far out, and the centre too.", "In reality the 5f states of Am are much changed by spin–orbit coupling and by correlation, which are left out, so their figures are only a rough guide.", "The shares of the highest filled and the lowest empty state are means over any states that are degenerate with them. Those within 0.3 eV can differ, since a flatter band nearby can outweigh that state.", "The rest of the states lies in shells that aren't named, such as most elements' outer s, or in no orbital, as between the atoms. Most metals' empty p shells aren't projected on, so their neighbours' counts and shares take in part of that weight.", "The d shell of Am is wide enough to take in part of the neighbours' states, so its weight in the filled states can be too high.", "The remaining notes are on the crystal's structure and ground state.", "Nearly all the compounds of Am from which the hull is built are copies of like elements' compounds, so a missing competing phase is likelier than usual.", "A partly filled 5f shell has several states in r²SCAN, and a calculation can end in one that is up to 0.1 eV per atom above the lowest, with another gap and another ranking of the magnetic orders. In our tests against measurement, r²SCAN bound trivalent americium too weakly, by about 0.8 eV for each Am atom, and tetravalent by 0.4. So it can make americium divalent where it really isn't.", "r²SCAN puts the filled 5f levels of americium too high and the empty ones too low, so the real gap may be much wider than r²SCAN's, as it was by 1.5 to 2 eV in our tests of three dioxides.", "With spin–orbit coupling a gap in r²SCAN is usually too narrow, so it needn't be nearer the real one than the gap without.", "r²SCAN can choose the wrong magnetic order, or give one to a crystal that really has none."], "caution": "The crystal's structure or ground state is in some doubt; see the notes after the results.", "values": {"filled_shells": {"Am 6d": {"electrons_per_atom": 1.3, "centre_eV": -3.93, "lower_mark_eV": -5.1, "upper_mark_eV": -2.0}, "Am 5f": {"electrons_per_atom": 5.8, "centre_eV": -1.0, "lower_mark_eV": -3.2, "upper_mark_eV": -0.1}, "Zr 4d": {"electrons_per_atom": 1.7, "centre_eV": -3.79, "lower_mark_eV": -5.0, "upper_mark_eV": -1.9}, "O 2p": {"electrons_per_atom": 4.9, "centre_eV": -2.84, "lower_mark_eV": -4.7, "upper_mark_eV": -1.2}}, "shares_within_0.3_eV_of_the_valence_band_top_percent": {"Am 5f": 69, "O 2p": 27, "Zr 4d": 2, "the rest": 2}, "shares_within_0.3_eV_of_the_conduction_band_bottom_percent": {"Am 5f": 75, "O 2p": 18, "Zr 4d": 3, "the rest": 3}, "shares_of_the_highest_filled_state_percent": {"Am 5f": 65, "O 2p": 31, "Zr 4d": 1, "the rest": 2}, "shares_of_the_lowest_empty_state_percent": {"Am 5f": 76, "O 2p": 17, "Zr 4d": 4, "the rest": 3}, "other_spins_edge_below_the_valence_band_top_eV": 0.67, "other_spins_edge_above_the_conduction_band_bottom_eV": 1.8, "top_and_bottom_have_opposite_spins": false}, "structure": {"cell": {"a": 6.897, "b": 7.385, "c": 7.376, "alpha": 89.75, "beta": 116.67, "gamma": 116.67}, "sites": [["Am", "1a", 0.0031, -0.0032, 0.0054], ["Zr", "1a", 0.4189, 0.8937, 0.9719], ["Zr", "1a", 0.4211, 0.4075, 0.479], ["Zr", "1a", 0.4934, 0.9639, 0.538], ["Zr", "1a", 0.4984, 0.465, 0.04], ["Zr", "1a", 0.9144, 0.9441, 0.4374], ["Zr", "1a", 0.9163, 0.4332, 0.9321], ["Zr", "1a", 0.995, 0.5054, 0.4968], ["O", "1a", 0.0678, 0.2612, 0.4766], ["O", "1a", 0.0832, 0.7491, 0.9805], ["O", "1a", 0.1767, 0.8386, 0.6172], ["O", "1a", 0.196, 0.3573, 0.1263], ["O", "1a", 0.2354, 0.5592, 0.8439], ["O", "1a", 0.2332, 0.0678, 0.36], ["O", "1a", 0.3458, 0.6475, 0.4947], ["O", "1a", 0.3461, 0.145, 0.9821], ["O", "1a", 0.5669, 0.9534, 0.2935], ["O", "1a", 0.5768, 0.458, 0.7965], ["O", "1a", 0.6707, 0.0881, 0.8686], ["O", "1a", 0.684, 0.5856, 0.3761], ["O", "1a", 0.7208, 0.8169, 0.1036], ["O", "1a", 0.7323, 0.3201, 0.5985], ["O", "1a", 0.8343, 0.9545, 0.6702], ["O", "1a", 0.8464, 0.4607, 0.1773]], "relaxed_in": "r²SCAN", "starting_structure": "a guess, made by putting other elements into another crystal's structure, with its cell estimated from like compounds, by learned potentials and a fit to DFT's volumes"}, "ground_state": {"method": "r²SCAN", "program": "our DFT code", "energy_above_hull_meV_per_atom": 32, "magnetic_order": "ferromagnetic", "kind_of_order_is_decided_in_this_method": false}, "notes_on_the_results": {"notes": ["The remaining notes are on the crystal's structure and ground state.", "The ground state's moments on americium are the spins alone, without the orbital moments that spin–orbit coupling brings. The real moments on americium, and their order, may be quite different, or they may vanish.", "The magnetic order is undecided, since the lowest states are too close to rank with confidence."]}, "run_times": {"this_property": ["Our DFT code, r²SCAN single point with density of states (24 atoms, 80 k-points, 891-point k-mesh for the density of states, spin-polarised): 21 min on 16 vCPUs (Intel Xeon)."]}}